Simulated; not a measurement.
{"formula": "Cu2CmO4", "space_group": "I4_1/a", "property": "band gap", "method": {"name": "HSE06, without phonons or spin–orbit coupling, but for the values that name the coupling", "program": "dft", "known_error": "We have no test on such magnets, and in our tests on four magnetic dioxides of actinides HSE06 missed the measured gap by 0.3 eV on average."}, "notes": ["HSE06's band edges were sought on its k-mesh, at points where the ground state's bands lie at or near their edges, and where its own levels pointed to a narrower gap. So a place that symmetry doesn't fix is usually taken from those bands, and is only rough.", "HSE06 can hold up moments and open a false gap in a compound of more than divalent copper that is really a metal.", "That is with the moments along c, and is only an estimate, since a magnet's band edges may be other states in the two methods.", "Coordinates of k are in the reciprocal axes of the conventional cell.", "The remaining notes are on the crystal's structure and ground state.", "Nearly all the compounds of Cm from which the hull is built are copies of like elements' compounds, so a missing competing phase is likelier than usual.", "r²SCAN can choose the wrong magnetic order, or give one to a crystal that really has none."], "caution": "The crystal's structure or ground state is in some doubt; see the notes after the results.", "structure": {"origin_choice": 2, "cell": {"a": 5.754, "c": 9.667}, "sites": [["Cu", "8c", 0, 0, 0], ["Cm", "4b", 0, 0.25, 0.625], ["O", "16f", 0.144, 0.0328, 0.8243]], "relaxed_in": "r²SCAN", "starting_structure": "a guess, made by putting other elements into another crystal's structure, with its cell estimated from like compounds, by learned potentials and a fit to DFT's volumes"}, "values": {"band_gap_eV": 1.79, "gap_type": "indirect, but nearly direct", "valence_top_at": "near k = (0.1, 0.22, 0.71)", "conduction_bottom_at": "zone-boundary point k = (0, 0, 1)", "least_direct_gap_eV": 1.81, "least_direct_gap_at": "zone-boundary point k = (0, 0, 1)", "band_gap_with_spin_orbit_eV": 1.72}, "ground_state": {"method": "r²SCAN", "program": "dft", "energy_above_hull_meV_per_atom": 0, "band_gap_eV": 0.42, "band_gap_with_spin_orbit_eV": 0.35, "magnetic_order": "antiferromagnetic", "kind_of_order_is_decided_in_this_method": false}, "notes_on_the_results": {"notes": ["The gap with spin–orbit coupling is HSE06's, less the 0.07 eV that the coupling takes from the gap in r²SCAN on this structure.", "The coupling changes the ground state's gap by at most a third, and on average narrows its direct gaps by under a third of the least one, so the bands are taken not to be inverted by it.", "The remaining notes are on the crystal's structure and ground state.", "The magnetic order is undecided, since the runs disagree on how the lowest states rank.", "In its magnetic order, a distortion strains the crystal by up to 1.5% and shifts atoms by up to 0.05 Å, which is averaged out in the structure that is given."]}, "run_times": {"this_property": ["HSE06 single point with band energies (14 atoms, 48 k-points, bands at 7 k-points, spin-polarised): 3.5 min on 16 vCPUs (AMD EPYC)."]}}